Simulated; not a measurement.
{"formula": "ScAg2In4", "space_group": "P4/mmm", "property": "relaxed structure and formation energy", "method": {"name": "r²SCAN", "program": "dft", "known_error": "On alloys and other crystals with few anions or none in our tests, it missed measured formation enthalpies by 0.05 eV per atom and volumes by 1.5% on average. Its competing phases and elements may have used one too. Put on one zero, their energies agreed within 0.13 meV per atom in nine of ten, but about one magnetic run in fifty ended in another state."}, "notes": ["A learned potential took the relaxation's first steps, and DFT finished it. No distortion of lower symmetry was looked for, except any that an order of spins or orbitals brings, so the crystal may be unstable against one.", "The hull is built from a list of measured and predicted phases of these elements, in the same method. Most of those were relaxed by a learned potential and then loosely by DFT, which in a few left the potential's cell as it was.", "In our tests the cohesive energies of 22 transition metals missed by 0.4 eV per atom on average, and a compound carries its elements' errors in proportion.", "The states at the Fermi level are averaged over about 0.1 eV.", "A label such as Ag1 counts that element's sites, in the structure's order.", "The formation energy is relative to hcp Sc (ferromagnetic in r²SCAN, unlike the real metal; the moments lower that metal by about 40 meV per Sc atom), fcc Ag and tetragonal In.", "Our list of phases has no other structure of this formula, so none was compared."], "structure": {"cell": {"a": 4.662, "c": 7.107}, "sites": [["Sc", "1a", 0, 0, 0], ["Ag", "1b", 0, 0, 0.5], ["Ag", "1c", 0.5, 0.5, 0], ["In", "4i", 0, 0.5, 0.271]], "relaxed_in": "r²SCAN", "before_relaxation": {"source": "a calculated one from the Alexandria database", "space_group": "P4/mmm", "cell": {"a": 4.708, "c": 7.158}, "sites": [["Sc", "1a", 0, 0, 0], ["Ag", "1b", 0, 0, 0.5], ["Ag", "1c", 0.5, 0.5, 0], ["In", "4i", 0, 0.5, 0.269]]}}, "values": {"formation_energy_eV_per_atom": -0.238, "energy_above_hull_meV_per_atom": 21, "cohesive_energy_eV_per_atom": 3.0, "band_gap_eV": 0.0, "states_at_fermi_level_per_eV_per_atom": 0.34, "unenhanced_sommerfeld_coefficient_mJ_per_K2_per_mol_of_atoms": 0.81, "density_g_per_cm3": 7.74, "volume_Å3_per_atom": 22.07, "magnetic_order": "none", "dimensions_of_bonding": 3, "is_polar": false, "nearest_neighbours_Å": {"Ag–In": 2.84, "Sc–In": 3.02}, "neighbours": {"Sc": "8 In at 3.02 Å and 4 Ag at 3.30 Å", "Ag1": "8 In at 2.84 Å [cube]", "Ag2": "8 In at 3.02 Å and 4 Sc at 3.30 Å [cuboctahedron]", "In": "4 Ag (2 at 2.84 and 2 at 3.02 Å), 2 Sc at 3.02 Å and 5 In (1 at 3.25 and 4 at 3.30 Å)"}, "lowest_mixture_of_other_formulas": [{"formula": "Sc2AgIn5", "space_group": "Pbam", "share_of_atoms": 0.571, "formation_energy_eV_per_atom": -0.409, "structure_is_by_analogy": true}, {"formula": "AgIn2", "space_group": "Fm-3m", "share_of_atoms": 0.257, "formation_energy_eV_per_atom": -0.066, "structure_is_by_analogy": true}, {"formula": "Ag3In", "space_group": "Pmmn", "share_of_atoms": 0.171, "formation_energy_eV_per_atom": -0.054, "structure_is_by_analogy": true}], "energy_above_that_mixture_meV_per_atom": 21}, "notes_on_the_results": {"notes": ["The AgIn₂ in the mixture lies 19 meV per atom below a measured form, which is in space group I4/mcm (COD 1509415).", "The relaxed crystal is itself among the listed phases, one from Alexandria.", "No lower state came from starting with parallel or opposed spins."]}, "run_times": {"relaxation_and_ground_state": ["The learned potential PET-MAD, first guess at the structure, which DFT may not use (7 atoms): 11 s on 4 vCPUs (AMD EPYC).", "r²SCAN single point, 11 runs: from 7 s (7 atoms, 216 k-points, light settings) to 29 s (14 atoms, 108 k-points, spin-polarised, light settings) on 4 vCPUs (AMD EPYC), summing to 2.8 min.", "r²SCAN relaxation (7 atoms, 256 k-points, 5 steps): 14 s on 4 vCPUs (AMD EPYC).", "r²SCAN relaxation (7 atoms, 576 k-points, 4 steps): 8 s on 16 vCPUs (AMD EPYC).", "r²SCAN single point with band energies (7 atoms, 294 k-points, bands at 157 k-points): 17 s on 4 vCPUs (AMD EPYC).", "Together these used 16 vCPU-minutes."]}}